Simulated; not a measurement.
{"series": "Films of melt-quenched TaN between two crystals of RuAl(110)", "what_changes": "the film's thickness", "about": "These values are gathered from the members' own records, and the series may have further members that aren't given here. A pair of members is compared in the methods that have both. The methods disagree on it if two put it in opposite orders, each by more than any stated margin, and it's otherwise too close to tell if one is within that margin. Signs are counted likewise. A percentage is null where the mean size is within the margin. Agreement between methods doesn't show that they're right.", "quantities": [{"quantity": "the specific resistance at 300 K, in fΩ m²", "methods_and_checks": ["Landauer transmission at zero bias between perfect leads, by plane-wave DFT, with every method on one structure. The value is 1/G − (1/G₁ + 1/G₂)/2, where G₁ and G₂ are the ballistic conductances of the two leads alone. Each quenched film is another random sample. In our first ten, a film's three samples spanned a median 19% in resistance, and 5% (but up to 42%) in rigid work. So a difference of that size between members may be chance, however well the methods agree on it. This method missed its lab check. On sharp joins of 27 pairs of elemental metals, the main method differed from the resistances measured in cold, mostly sputtered multilayers by a factor of 1.8 on average, with 16 too high, and several off by over threefold. A magnet counted by a quarter of the sum of its two spins' resistances. Without the 4 pairs that mix most in those samples the mean factor was 1.6. Where two pairs' measurements differ by over 75%, it ordered them rightly 83% of the time. Through a layer of h-BN it was many orders of magnitude under the one measurement, whose transferred sheet may not have been in clean contact. We found no usable measurement for a conducting liner, a residue or a compound's join."], "members": [{"member": "about 5 Å of melt-quenched TaN", "note": "The film is disordered, apart from any layering: in its most ordered slice of 16 heavy atoms, the strongest Bragg peak off the normal has 0.70 of a lattice's amplitude, against 0.59 for random places. Of its 16 N atoms, the lower lead bonds to 4 and the upper to 3. So its formula is only what was put in, and its own metal has less N to itself than in bulk TaN. Other samples, in r²SCAN: 4.39 (0.16 J/m² higher) and 3.1 (0.25 J/m² higher).", "r²SCAN": 3.88, "PBEsol": 3.53, "LAK": 4.23}, {"member": "about 10 Å of melt-quenched TaN", "note": "The film is disordered, apart from any layering: in its most ordered slice of 16 heavy atoms, the strongest Bragg peak off the normal has 0.81 of a lattice's amplitude, against 0.69 for random places. Of its 31 N atoms, the lower lead bonds to none and the upper to 2. Other samples, in r²SCAN: 6.89 (0.16 J/m² higher) and 5.51 (0.30 J/m² higher).", "r²SCAN": 5.95, "PBEsol": 5.34, "LAK": 6.42}], "agreement": {"margin": 0.02, "all methods": {"on_each_member's_sign": {"agree": 2, "disagree": 0}, "on_each_pair's_order": {"agree": 1, "disagree": 0}}, "PBEsol against r²SCAN": {"on_each_member's_sign": {"agree": 2, "disagree": 0}, "on_each_pair's_order": {"agree": 1, "disagree": 0}, "mean_difference": -0.48, "mean_absolute_difference_as_percent_of_the_mean_size": 9.8, "mean_absolute_difference_in_changes_between_members_as_percent_of_their_mean_size": 12.6}, "LAK against r²SCAN": {"on_each_member's_sign": {"agree": 2, "disagree": 0}, "on_each_pair's_order": {"agree": 1, "disagree": 0}, "mean_difference": 0.41, "mean_absolute_difference_as_percent_of_the_mean_size": 8.3, "mean_absolute_difference_in_changes_between_members_as_percent_of_their_mean_size": 5.8}}}, {"quantity": "the least rigid work of separation that was found, in J/m²", "methods_and_checks": ["Plane-wave DFT, at 0 K, with the other methods as single points. Each quenched film is another random sample. In our first ten, a film's three samples spanned a median 19% in resistance, and 5% (but up to 42%) in rigid work. So a difference of that size between members may be chance, however well the methods agree on it. The stack is parted at the weakest rigid cut that was found, which may run through the film, along one of its faces or just inside a lead. The rigid work of separation leaves each half's atoms as they were. Works of adhesion missed our lab check, on 12 similar pairs, nearly all with Cu. Clean cells at 0 K differed from the measurements, most of which were made hot, by 99% of their size on average (10 too high)."], "members": [{"member": "about 5 Å of melt-quenched TaN", "note": "The film is disordered, apart from any layering: in its most ordered slice of 16 heavy atoms, the strongest Bragg peak off the normal has 0.70 of a lattice's amplitude, against 0.59 for random places. Of its 16 N atoms, the lower lead bonds to 4 and the upper to 3. So its formula is only what was put in, and its own metal has less N to itself than in bulk TaN. The cut parts the whole film cleanly from the lower lead. Other samples, in r²SCAN: 4.13 and 4.13.", "r²SCAN": 4.44, "PBEsol": 4.68, "RPBE": 3.73}, {"member": "about 10 Å of melt-quenched TaN", "note": "The film is disordered, apart from any layering: in its most ordered slice of 16 heavy atoms, the strongest Bragg peak off the normal has 0.81 of a lattice's amplitude, against 0.69 for random places. Of its 31 N atoms, the lower lead bonds to none and the upper to 2. The cut leaves the film whole, and tears 6 Al + 6 Ru from the lower lead. Other samples, in r²SCAN: 3.93 and 3.86.", "r²SCAN": 4.2, "PBEsol": 4.36, "RPBE": 3.51}], "agreement": {"margin": 0.05, "all methods": {"on_each_member's_sign": {"agree": 2, "disagree": 0}, "on_each_pair's_order": {"agree": 1, "disagree": 0}}, "PBEsol against r²SCAN": {"on_each_member's_sign": {"agree": 2, "disagree": 0}, "on_each_pair's_order": {"agree": 1, "disagree": 0}, "mean_difference": 0.2, "mean_absolute_difference_as_percent_of_the_mean_size": 4.6, "mean_absolute_difference_in_changes_between_members_as_percent_of_their_mean_size": 33.3}, "RPBE against r²SCAN": {"on_each_member's_sign": {"agree": 2, "disagree": 0}, "on_each_pair's_order": {"agree": 1, "disagree": 0}, "mean_difference": -0.7, "mean_absolute_difference_as_percent_of_the_mean_size": 16.2, "mean_absolute_difference_in_changes_between_members_as_percent_of_their_mean_size": 8.3}}}]}